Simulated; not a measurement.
{"formula": "MnPO4", "space_group": "P-1", "property": "Bader charges", "method": {"name": "r²SCAN+U (U = 1.7 eV on Mn), with Bader's analysis of the density", "program": "our DFT code", "known_error": "In our tests on over 100 crystals, our DFT code's and VASP's mean charges of an element differed by 0.01 e in the median, and by about 0.3 e at most, in perchlorates, where our DFT code's match a calculation with all the electrons."}, "notes": ["Sites are numbered by element in the order of the structure's list, and are given only where an element's atoms differ by 0.05 e or more.", "A Bader charge is not an oxidation state: in a salt it's usually smaller, and in an alloy it also counts how the atoms share the space.", "Our own script averages the atoms' charges, and gives any maximum of the density on a bond between two like atoms of a non-metal or metalloid to those atoms.", "The remaining notes are on the crystal's structure and ground state.", "In our tests on oxides, the gap in r²SCAN with a U missed measured ones by 0.5 eV on average, and was about as often too wide as too narrow.", "r²SCAN+U can choose the wrong magnetic order, or give one to a crystal that really has none."], "values": {"mean_charges_e": {"Mn": 1.93, "P": 3.89, "O": -1.45}, "charges_of_unlike_sites_e": {"O1": -1.43, "O2": -1.53, "O3": -1.44, "O4": -1.41}, "mean_basin_volumes_Å3": {"Mn": 9.4, "P": 2.8, "O": 15.3}}, "structure": {"cell": {"a": 5.018, "b": 5.111, "c": 6.147, "alpha": 79.04, "beta": 88.83, "gamma": 73.01}, "sites": [["Mn", "2i", 0.133, 0.2671, 0.2028], ["P", "2i", 0.2895, 0.1432, 0.715], ["O", "2i", 0.1225, 0.3483, 0.8686], ["O", "2i", 0.1963, 0.8851, 0.7489], ["O", "2i", 0.2468, 0.3115, 0.4784], ["O", "2i", 0.4005, 0.9249, 0.2124]], "relaxed_in": "r²SCAN+U (U = 1.7 eV on Mn)", "starting_structure": "a calculated one from the Alexandria database"}, "ground_state": {"method": "r²SCAN+U", "program": "our DFT code", "energy_above_hull_meV_per_atom": 40, "magnetic_order": "antiferromagnetic"}, "notes_on_the_results": {"notes": ["The remaining notes are on the crystal's structure and ground state.", "The crystal lies 40 meV per atom above another structure of this formula, one built by analogy with a form of MnAsO₄, in space group P2_1/c."]}, "run_times": {"this_property": ["Our DFT code, r²SCAN+U single point with Bader charges (12 atoms, 252 k-points, spin-polarised): 36 s on 16 vCPUs (AMD EPYC)."]}}